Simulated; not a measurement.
{"formula": "K4MnF6", "space_group": "R-3c", "property": "electric field gradients and quadrupole couplings", "method": {"name": "r²SCAN+U (U = 1.7 eV on Mn)", "program": "dft", "known_error": "In our tests on 74 crystals, none a known magnet or with a U, 83 quadrupole couplings lay typically 10% from the measured ones, but small ones can be far off, and in four salts with nearly degenerate d orbitals Fe's Mössbauer splittings were mostly 1.6 to 3 times too large."}, "notes": ["The gradients are for atoms at rest. Vzz is the tensor's principal value of largest size. A coupling is the size of eQVzz/h, for the isotope's tabulated quadrupole moment Q (Stone, IAEA, INDC(NDS)-0833, 2021). A site's number counts its element's sites in the structure's order.", "The gradients are those of the magnetic state, whose order, uneven filling of the orbitals or slight distortion can give a site a gradient or an asymmetry that the structure's symmetry forbids. Where it makes a site's atoms differ, the largest is given. An NQR line leaves out the hyperfine field of that order, which would split it.", "The remaining notes are on the crystal's structure and ground state.", "In our tests on five chlorides and bromides, the gap in r²SCAN with a U was up to 1.5 eV too narrow. We have tested no fluoride, whose gap may be several eV too narrow.", "r²SCAN+U can choose the wrong magnetic order, or give one to a crystal that really has none."], "caution": "The crystal's structure or ground state is in some doubt; see the notes after the results.", "values": {"sites": {"K1": {"Vzz_1e21_V_per_m2": -4.24, "asymmetry": 0.0, "isotope": "39K", "quadrupole_coupling_size_MHz": 6.18, "highest_NQR_line_MHz": 3.09}, "K2": {"Vzz_1e21_V_per_m2": -1.69, "asymmetry": 0.0, "isotope": "39K", "quadrupole_coupling_size_MHz": 2.46, "highest_NQR_line_MHz": 1.23}, "Mn": {"Vzz_1e21_V_per_m2": 0.04, "asymmetry": 0.0, "Vzz_axis": "along c", "isotope": "55Mn", "quadrupole_coupling_size_MHz": 0.32, "highest_NQR_line_MHz": 0.096}, "F": {"Vzz_1e21_V_per_m2": 3.26, "asymmetry": 0.25}}}, "structure": {"cell": {"a": 10.122, "c": 12.628}, "sites": [["K", "6a", 0, 0, 0.25], ["K", "18e", 0.3647, 0, 0.25], ["Mn", "6b", 0, 0, 0], ["F", "36f", 0.025, 0.1821, 0.4019]], "relaxed_in": "r²SCAN+U (U = 1.7 eV on Mn)", "starting_structure": "a calculated one from the Alexandria database"}, "ground_state": {"method": "r²SCAN+U", "program": "dft", "energy_above_hull_meV_per_atom": 8, "magnetic_order": "ferromagnetic", "kind_of_order_is_decided_in_this_method": false}, "notes_on_the_results": {"notes": ["By Löwdin's projections, Mn's d orbitals hold 5.22 electrons, and dxy + dx²−y² − (dxz + dyz)/2 − dz² is 0.00, with z along the axis of Vzz. These counts move charge from anions to cations, so they compare only between sites with like neighbours, and to about 0.03 electron. A positive imbalance makes Vzz more positive, but uneven p orbitals, which aren't counted, often outweigh it.", "The remaining notes are on the crystal's structure and ground state.", "The magnetic order is undecided, since the lowest states are too close to rank with confidence.", "The gap depends on the order: in r²SCAN+U and on the same k-points, another state, with opposed spins and no net moment, has a gap that is 0.13 eV wider."]}, "run_times": {"this_property": ["r²SCAN+U single point with electric field gradients (22 atoms, 108 k-points, spin-polarised): 26 s on 16 vCPUs (Intel Xeon).", "r²SCAN+U single point (22 atoms, 108 k-points, spin-polarised): 33 s on 16 vCPUs (Intel Xeon).", "Together these used 16 vCPU-minutes."]}}